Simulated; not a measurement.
{"formula": "Sr2MgWO6", "space_group": "I4/m", "property": "point defect", "of": {"defect": "Nb on W's site"}, "method": {"name": "HSE06 supercell at one k-point, with the atoms held where r²SCAN left them after a search in PBEsol, and corrected for its size", "program": "VASP 6.6.1, with our DFT code for the band gap and the permittivities, and pydefect 0.10.1 for the correction", "known_error": "Only two deep acceptors' levels were checked, which were 0.06 and 0.13 eV deeper than measured; it binds localised holes less deeply than our study in r²SCAN, by up to 2 eV in the widest gaps."}, "notes": ["Charges from +1 to −1 were calculated, in a supercell of 60 atoms whose images lie 9.7 Å apart. There, at one mean-value k-point, away from Γ, VASP relaxed ten defect structures with PBEsol, and then, with r²SCAN, the best at each charge that the defect held. A relaxation stops, often at its first step in the second functional, once it is predicted to gain under 4 meV more in the first or 8 meV in the second, and that gain is counted. One that runs out of steps may have up to 50 meV left. The size correction (after Kumagai and Oba) uses a static permittivity of 19 to 22 by axis.", "Where Nb has a partly filled d or f shell, its levels are less sure, since its structures and spins come from semilocal functionals, and a hybrid too can misplace such a shell.", "This Nb has no valence electron left to give once the defect's charge is −1, so at +1 the further holes are on the host's atoms. Only the nearest neighbours are listed, so longer bonds may be left out.", "In such a compound of W, HSE06's gap may be too wide as well as too narrow, and the levels' depths err with it.", "The remaining notes are on the crystal's structure and ground state.", "In a wide-gap oxide of Ti, V, Nb, Ta, Mo or W, the gap in r²SCAN is typically 0 to 15% below the measured edge of absorption, by our tests."], "caution": "Some of these results are doubtful; see the notes after them.", "values": {"host_band_gap_eV": 4.46, "stable_charges": [1, -1], "transition_levels": [{"charges": "+1/-1", "above_valence_band_eV": 0.85, "below_conduction_band_eV": 3.61}]}, "structure": {"cell": {"a": 5.57, "c": 7.971}, "sites": [["Sr", "4d", 0, 0.5, 0.25], ["Mg", "2a", 0, 0, 0], ["W", "2b", 0, 0, 0.5], ["O", "4e", 0, 0, 0.259], ["O", "8h", 0.2238, 0.2946, 0]], "relaxed_in": "r²SCAN", "starting_structure": "a calculated one from the Materials Project"}, "ground_state": {"method": "r²SCAN", "program": "our DFT code", "energy_above_hull_meV_per_atom": 0, "magnetic_order": "none"}, "notes_on_the_results": {"notes": ["VASP then ran HSE06 on three of the defect's structures and on the perfect cell, with the atoms held. Those are the states that were stable in r²SCAN or might become so, with any other spin that lay lowest in PBEsol but that neither of the two could hold, and the hybrid hasn't tested any other charge. The valence-band top is the perfect cell's highest level, moved by r²SCAN's step from its k-point to the true top, and the gap of 4.5 eV is HSE06's by our DFT code. These values leave out spin–orbit coupling, which narrows the ground state's gap by 0.02 eV.", "As the Fermi level rises through the gap, the defect's charge goes from +1 to −1. (+1/−1) lies 0.85 eV above the valence-band top and 3.61 eV below the conduction-band bottom. It takes more than one electron at once (negative U), and there the charge 0 lies 0.19 eV higher.", "Counting from the valence-band top, the study from r²SCAN's energies, in the same gap, has (+1/0) unsettled at 0.47 eV; (0/−1) at 1.04 eV. That study's energy at a charge of 0 isn't plain r²SCAN's, whose self-interaction tends to spread a carrier. The trapped hole's energy is taken from its orbital, as calculated in the same structure without that carrier.", "At a charge of −1, it has 6 O at 1.99 Å, where W had 6 O at 1.92 Å. At a charge of +1, it has 6 O at 1.88 to 2.21 Å, where W had 6 O at 1.92 Å, and one O atom has moved 1.2 Å off its site, and two O have formed a bond of 1.50 Å.", "With self-interaction taken out, the study in r²SCAN traps a hole 1.04 eV from the valence-band top, at a charge of 0. Methods can differ by half an eV or more on such a carrier, even on one structure."]}, "run_times": {"this_property": ["Our DFT code, HSE06 single point with band energies (10 atoms, 4×4×4 k-mesh, bands at 5 k-points): 20 s on 16 vCPUs (AMD EPYC).", "Our DFT code, r²SCAN single point with band energies (10 atoms, 6×6×6 k-mesh, bands at 4 k-points): 6 s on 4 vCPUs (AMD EPYC).", "Our DFT code, r²SCAN DFPT Γ-point phonons, permittivity and Born charges with their ground state (10 atoms, 4×4×4 k-mesh, further k-points of its own for the field's response): 9 s on 16 vCPUs (AMD EPYC).", "pydefect, finite-size charge corrections, 17 runs: 2 to 4 s each on 4 vCPUs, summing to 47 s.", "Its runs, timed or not, include those on the perfect crystal, and the semilocal search for the defect's structures."]}}